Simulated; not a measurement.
{"material": "amorphous SiO₂/largely crystalline HfO₂ with an oxide layer of 75% Ba and 25% Gd", "family": "dipole layers between amorphous silica and largely crystalline hafnia", "design": {"dopant": "Gd", "codopant": "Ba", "share": 75}, "added_cations_1e14_per_cm2": {"Ba": 5.44, "Gd": 1.81}, "method": "Learned potentials made this structure. NEP89 quenched the two films, and PET-MAD relaxed them, and then, with every mass set to 25 u, melted the middle of the stack at 5000 K, held it at 3200 K for 4.5 ps, cooled it to 1400 K in 9 ps and then to 100 K, and relaxed it. r²SCAN in VASP at 420 eV (PAW, Γ point, dipole correction) then relaxed it for up to 12 steps, towards 0.12 eV/Å. Atoms tagged 0 stayed where the potentials put them, and those tagged 2 moved as one body. A threshold shift is the vacuum step of a blank, which is the same stack with a layer of HfO₂, less this stack's. The learned potential is poor for open 4f shells, so it melted Y in place of Gd, and only the DFT relaxation tells the two apart. There Gd is trivalent, with its 4f electrons held in the core, so their levels are left out of the gap. Our DFT code has no PAW file of Eu, Gd or Yb with 4f in the core, so VASP calculated these cells. The undoped ones are our DFT code's.", "check_against_measurements": "This method missed its check: for six elements, differences between mean shifts were 0.32 V off, where 0.25 was allowed and predicting no change gives 0.44. That supports a large change's direction, and not its size. The other quantities are unchecked. No measured shift was compared for Ba. Measured with Gd alone, in other stacks: about −0.35 V from a cap of unknown dose, though +0.11 V without the gate's silicon overlayer (Caraveo-Frescas et al., Applied Physics Letters, 2012).", "limits": "There is no silicon channel, gate metal or fixed charge, and the layer was put at the interface by hand. The potentials have no explicit long-range electrostatics. PET-MAD's energies favour large dipoles more than r²SCAN's do, so it probably exaggerates differences between layers. The slab's free faces can set its gap. The melt's height is fixed by an assumed volume for each oxide, which the added thickness mostly repeats.", "note": "This is one small glass. Its step scatters from glass to glass by 0.6 to 1.2 V, depending on the layer, so only the mean of many is a prediction. A state's shares are of its weight inside VASP's PAW spheres, and another division would give other shares.", "zero_of_the_shifts": "The blank only adds HfO₂ to HfO₂, which should shift nothing, yet its vacuum step lies 0.26 ± 0.05 V from that of the stack with no layer, for an unknown cause. So the zero of these shifts is unsure by about that much, and those from the blank were mostly more negative than the measured ones.", "threshold_shift_of_all_cells_V": {"mean": -1.005, "standard_error": 0.079, "cells": 126, "mean_from_the_stack_with_no_layer": -0.74}, "r2SCAN": {"vacuum_step_hafnia_less_silica_eV": -0.893, "slab_gap_eV": 4.296, "highest_filled_state_shares": {"O": 0.89, "Si": 0.0, "Hf": 0.06, "Ba": 0.03, "Gd": 0.01}, "lowest_empty_state_shares": {"O": 0.14, "Si": 0.0, "Hf": 0.86, "Ba": 0.0, "Gd": 0.0}, "threshold_shift_V": -0.446, "largest_force_left_eV_per_angstrom": 0.146, "dopants": {"Ba": {"effective_coordination_number": 4.99, "oxygen_bond_angstrom": 2.669, "share_of_its_oxygens_on_Si": 0.65, "share_of_its_oxygens_on_Hf": 0.35}, "Gd": {"effective_coordination_number": 5.85, "oxygen_bond_angstrom": 2.345, "share_of_its_oxygens_on_Si": 0.42, "share_of_its_oxygens_on_Hf": 0.58}}, "Si_O_Si_bridges": 43, "oxygens_on_one_Si": 10, "O_O_bonds": 0}, "structure_from_the_learned_potentials": {"cell_angstrom": [10.5, 10.5, 30.0], "elements": "O Si O O O O Si O O O Si O O O Si O O Si O Si O Si O O O Si O Si Si O Si Si O O O O Si O O O O O Si O O O O O Si Si Si Si O O O O O O O O Si O O Si Si Si O O Si O Si O Hf O O O Hf Hf Hf O O O Hf Hf O O O Hf Hf O O Hf O O O O Hf O O Hf Hf Hf O O O O O O Hf O Hf O O O O O Hf O Hf Hf O Hf O Hf O O O O O O Hf O Hf O O O O O Hf Hf O O O O Ba Ba Ba O Ba O Gd O O O Gd Ba Ba O O O O", "tags": "10101111011001011011101010001011110111000010000100101010010000010110110022222221112212211212111112211222112221112121212121212121221122121211121111111111111111111", "positions_angstrom": [[0.455, 6.068, 14.677], [9.276, 6.598, 8.967], [1.197, 10.031, 10.111], [2.996, 5.014, 5.25], [9.08, 0.183, 10.658], [1.829, 8.795, 14.411], [8.186, 5.922, 11.897], [0.385, 10.14, 12.554], [1.563, 6.036, 6.981], [8.832, 6.208, 10.449], [0.15, 0.333, 11.078], [9.256, 2.443, 7.535], [2.486, 1.594, 8.974], [0.391, 0.473, 15.036], [8.118, 1.306, 7.424], [6.527, 9.943, 10.826], [5.358, 4.271, 14.814], [5.619, 5.34, 8.521], [3.29, 0.794, 11.232], [2.637, 0.285, 9.88], [8.354, 5.46, 15.196], [3.418, 9.474, 7.504], [4.249, 2.68, 12.909], [8.483, 7.932, 8.449], [9.048, 2.282, 13.207], [4.455, 5.193, 5.953], [5.246, 6.572, 5.591], [1.819, 4.564, 6.317], [8.364, 2.928, 11.918], [4.248, 5.209, 7.611], [3.808, 1.134, 12.698], [0.37, 3.35, 10.452], [1.003, 4.435, 11.416], [7.821, 4.407, 12.288], [0.328, 7.123, 8.913], [4.75, 7.97, 11.628], [1.31, 10.254, 13.96], [0.731, 1.837, 11.041], [0.644, 3.569, 8.822], [4.739, 2.2, 7.667], [10.146, 8.079, 6.539], [4.772, 8.794, 6.928], [5.763, 9.266, 12.153], [6.522, 4.073, 8.002], [7.016, 1.912, 6.39], [3.622, 9.763, 9.107], [6.17, 6.789, 8.049], [7.19, 1.894, 11.404], [5.922, 2.996, 6.911], [5.887, 7.631, 6.675], [7.504, 0.678, 10.367], [8.675, 8.676, 7.023], [4.946, 0.004, 12.904], [8.685, 10.321, 7.072], [9.238, 3.232, 10.573], [0.257, 4.085, 6.214], [2.465, 3.141, 6.839], [6.749, 6.594, 11.965], [2.119, 8.528, 7.357], [7.323, 1.287, 8.838], [10.026, 3.853, 7.668], [3.101, 0.407, 6.771], [5.366, 3.873, 5.651], [5.238, 6.371, 11.523], [0.922, 7.451, 7.42], [9.389, 6.487, 14.571], [4.341, 5.435, 12.543], [9.201, 5.213, 8.068], [4.241, 4.158, 13.684], [5.229, 5.563, 10.091], [3.167, 1.871, 7.519], [7.318, 8.254, 6.185], [9.745, 2.433, 23.22], [8.39, 9.436, 24.681], [3.14, 5.932, 24.691], [8.39, 5.932, 24.682], [9.758, 5.931, 23.214], [7.089, 4.18, 24.32], [9.758, 9.434, 23.212], [6.846, 2.439, 20.885], [4.159, 0.506, 19.084], [4.761, 2.605, 17.298], [1.843, 7.682, 24.321], [7.095, 7.683, 24.312], [1.025, 2.643, 17.186], [8.332, 0.696, 22.73], [5.94, 2.434, 24.749], [0.114, 2.46, 18.885], [8.205, 7.684, 20.495], [3.082, 4.175, 22.74], [9.823, 7.694, 19.136], [1.836, 0.684, 24.328], [6.606, 4.086, 19.016], [4.302, 9.438, 21.147], [7.04, 5.96, 20.703], [9.398, 0.703, 18.926], [5.685, 9.432, 18.899], [0.688, 2.433, 24.75], [5.611, 4.18, 22.936], [5.368, 2.392, 19.257], [2.915, 4.401, 20.663], [4.506, 5.933, 23.218], [0.362, 4.18, 22.938], [5.95, 5.938, 24.74], [1.806, 9.222, 20.54], [9.44, 2.45, 20.986], [3.094, 7.685, 22.736], [5.61, 0.687, 22.936], [4.494, 2.434, 23.227], [1.224, 3.874, 19.825], [2.984, 0.492, 20.667], [5.527, 9.51, 16.993], [5.951, 9.431, 24.742], [3.998, 4.426, 19.041], [5.621, 7.684, 22.924], [9.524, 9.497, 21.074], [7.089, 0.685, 24.319], [7.074, 9.42, 20.554], [4.505, 9.434, 23.22], [0.222, 9.652, 19.333], [3.132, 2.436, 24.709], [3.148, 7.724, 20.66], [8.333, 4.174, 22.732], [8.067, 4.129, 20.574], [0.699, 5.936, 24.745], [1.378, 1.028, 19.628], [3.139, 9.436, 24.692], [3.928, 2.448, 20.925], [0.362, 0.687, 22.937], [3.081, 0.696, 22.741], [5.6, 6.001, 19.187], [5.348, 5.738, 17.182], [1.837, 4.18, 24.327], [8.382, 2.434, 24.7], [9.195, 6.66, 12.923], [0.373, 7.683, 22.927], [6.674, 0.866, 18.935], [8.345, 7.685, 22.727], [8.046, 0.762, 20.549], [0.247, 5.752, 19.249], [1.817, 6.215, 20.471], [0.698, 9.43, 24.743], [4.321, 7.735, 19.072], [9.528, 5.849, 21.042], [2.993, 0.528, 16.759], [7.192, 3.695, 16.45], [6.426, 7.542, 15.719], [1.199, 9.332, 17.648], [8.517, 10.388, 14.113], [2.855, 4.358, 14.509], [0.837, 7.761, 16.24], [9.333, 4.199, 18.849], [4.323, 5.957, 21.094], [6.909, 7.613, 18.78], [3.718, 4.421, 16.76], [1.612, 6.604, 12.379], [0.527, 3.253, 14.637], [1.257, 6.069, 17.574], [6.741, 8.817, 13.32], [9.275, 7.953, 15.309], [2.584, 0.823, 13.75]]}, "structure_after_r2SCAN": {"cell_angstrom": [10.5, 10.5, 30.0], "elements": "O Si O O O O Si O O O Si O O O Si O O Si O Si O Si O O O Si O Si Si O Si Si O O O O Si O O O O O Si O O O O O Si Si Si Si O O O O O O O O Si O O Si Si Si O O Si O Si O Hf O O O Hf Hf Hf O O O Hf Hf O O O Hf Hf O O Hf O O O O Hf O O Hf Hf Hf O O O O O O Hf O Hf O O O O O Hf O Hf Hf O Hf O Hf O O O O O O Hf O Hf O O O O O Hf Hf O O O O Ba Ba Ba O Ba O Gd O O O Gd Ba Ba O O O O", "tags": "10101111011001011011101010001011110111000010000100101010010000010110110022222221112212211212111112211222112221112121212121212121221122121211121111111111111111111", "positions_angstrom": [[0.682, 6.1, 14.518], [9.276, 6.598, 8.967], [1.167, 10.032, 10.076], [2.996, 5.014, 5.25], [9.094, 0.242, 10.619], [2.033, 8.879, 14.222], [8.262, 5.957, 11.92], [0.423, 10.2, 12.543], [1.563, 6.036, 6.981], [8.742, 6.195, 10.405], [0.148, 0.35, 11.079], [9.256, 2.443, 7.535], [2.486, 1.594, 8.974], [0.493, 0.484, 15.051], [8.118, 1.306, 7.424], [6.475, 10.068, 10.706], [5.538, 4.365, 14.45], [5.619, 5.34, 8.521], [3.315, 0.71, 11.201], [2.612, 0.271, 9.861], [8.542, 5.669, 15.02], [3.418, 9.474, 7.504], [4.292, 2.736, 12.677], [8.483, 7.932, 8.449], [9.0, 2.314, 13.353], [4.455, 5.193, 5.953], [5.246, 6.572, 5.591], [1.819, 4.564, 6.317], [8.408, 2.94, 12.003], [4.248, 5.209, 7.611], [3.845, 1.18, 12.611], [0.418, 3.357, 10.464], [1.088, 4.445, 11.4], [7.934, 4.448, 12.358], [0.328, 7.123, 8.913], [4.906, 8.071, 11.607], [1.371, 10.317, 13.91], [0.782, 1.842, 11.034], [0.644, 3.569, 8.822], [4.739, 2.2, 7.667], [10.146, 8.079, 6.539], [4.772, 8.794, 6.928], [5.884, 9.413, 12.095], [6.522, 4.073, 8.002], [7.016, 1.912, 6.39], [3.622, 9.763, 9.107], [6.17, 6.789, 8.049], [7.226, 1.967, 11.412], [5.922, 2.996, 6.911], [5.887, 7.631, 6.675], [7.532, 0.754, 10.371], [8.675, 8.676, 7.023], [4.986, 0.065, 12.917], [8.685, 10.321, 7.072], [9.297, 3.238, 10.658], [0.257, 4.085, 6.214], [2.465, 3.141, 6.839], [6.802, 6.588, 12.127], [2.119, 8.528, 7.357], [7.323, 1.287, 8.838], [10.026, 3.853, 7.668], [3.101, 0.407, 6.771], [5.366, 3.873, 5.651], [5.341, 6.472, 11.494], [0.922, 7.451, 7.42], [9.657, 6.625, 14.43], [4.325, 5.548, 12.384], [9.201, 5.213, 8.068], [4.328, 4.222, 13.435], [5.363, 5.612, 10.097], [3.167, 1.871, 7.519], [7.318, 8.254, 6.185], [10.598, 2.555, 22.728], [9.243, 9.558, 24.189], [3.992, 6.054, 24.198], [9.243, 6.054, 24.19], [10.611, 6.053, 22.721], [7.941, 4.302, 23.828], [10.61, 9.556, 22.72], [7.692, 2.564, 20.403], [5.028, 0.566, 18.624], [5.377, 2.667, 16.919], [2.696, 7.804, 23.828], [7.948, 7.805, 23.82], [2.011, 2.831, 16.854], [9.184, 0.818, 22.238], [6.793, 2.557, 24.256], [0.965, 2.578, 18.492], [9.045, 7.772, 19.967], [3.934, 4.297, 22.247], [10.689, 7.783, 18.553], [2.688, 0.806, 23.836], [7.429, 4.183, 18.498], [5.168, 9.545, 20.681], [7.905, 6.042, 20.207], [10.262, 0.836, 18.468], [6.574, 9.546, 18.403], [1.54, 2.555, 24.258], [6.463, 4.302, 22.444], [6.157, 2.519, 18.795], [3.744, 4.539, 20.247], [5.358, 6.055, 22.726], [1.215, 4.302, 22.445], [6.803, 6.06, 24.248], [2.685, 9.344, 20.091], [10.29, 2.558, 20.502], [3.947, 7.807, 22.244], [6.462, 0.809, 22.444], [5.346, 2.556, 22.735], [2.056, 3.984, 19.45], [3.861, 0.598, 20.202], [6.518, 9.687, 16.482], [6.804, 9.553, 24.25], [4.854, 4.438, 18.697], [6.473, 7.806, 22.432], [10.375, 9.565, 20.584], [7.941, 0.808, 23.827], [7.954, 9.543, 20.011], [5.358, 9.556, 22.728], [1.103, 9.814, 18.934], [3.984, 2.558, 24.216], [4.026, 7.86, 20.178], [9.185, 4.296, 22.239], [8.874, 4.23, 20.074], [1.551, 6.058, 24.252], [2.224, 1.144, 19.217], [3.992, 9.558, 24.2], [4.787, 2.532, 20.484], [1.214, 0.809, 22.445], [3.933, 0.818, 22.249], [6.4, 6.075, 18.699], [5.833, 5.762, 16.811], [2.69, 4.302, 23.834], [9.235, 2.557, 24.207], [9.376, 6.741, 12.786], [1.225, 7.805, 22.435], [7.527, 1.016, 18.44], [9.198, 7.807, 22.234], [8.88, 0.898, 20.052], [1.095, 5.823, 18.866], [2.698, 6.339, 19.997], [1.55, 9.552, 24.251], [5.171, 7.898, 18.572], [10.383, 6.016, 20.56], [3.779, 0.617, 16.33], [7.506, 3.629, 15.771], [6.572, 7.42, 15.162], [2.063, 9.444, 17.277], [8.497, 10.436, 14.714], [3.01, 4.414, 14.327], [1.216, 7.822, 16.109], [10.209, 4.294, 18.424], [5.186, 6.102, 20.604], [7.72, 7.682, 18.326], [3.998, 4.474, 16.514], [1.716, 6.723, 12.225], [0.811, 3.259, 14.432], [2.143, 6.042, 17.18], [7.008, 9.056, 13.144], [9.616, 8.081, 15.152], [2.61, 0.958, 13.673]]}, "run_times": ["melt and quench of 2 cells with the learned potential PET-MAD, 64 runs (161 atoms): 1,948 to 7,378 s each on 4 vCPUs (AMD EPYC, Intel Xeon).", "r²SCAN relaxation in VASP, 126 runs (161 atoms): 1,208 to 7,001 s each on 16 vCPUs (AMD EPYC, Intel Xeon).", "HSE06 single point in VASP, 4 runs (161 atoms): 1,937 to 2,268 s each on 16 vCPUs (AMD EPYC)."]}